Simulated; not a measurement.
{"formula": "C14H10N2O", "space_group": "P-1", "property": "orbital make-up of the electronic states", "method": {"name": "r²SCAN+rVV10, with Löwdin's projections of the states", "program": "our DFT code", "known_error": "In our tests on 61 crystals, our DFT code and VASP agreed within 0.05 eV on a centre and 1 point on a share nine times in ten, but another choice of orbitals often changes a share by 10 to 60% of itself, and typically moves a centre by 0.1 eV, or by 0.3 for an early metal's d and 0.7 for a metal's p."}, "notes": ["Our DFT code projects the states on free atoms' orbitals, made orthogonal by Löwdin's method, and our own script averages over energy, so counts and shares are approximate.", "A shell's centre is the mean energy of the middle 80% of its filled states, over all its element's atoms, and its marks are the means around their 10% and 90% points. Its count includes its share of the bonds, so a formally empty shell has one too.", "Energies are from the valence-band top, and states are counted down to −12 eV. A shell may have gaps between its marks, so its centre is a mean and needn't be a level. Weight in a distant band can pull a mark far out, and the centre too.", "The shares of the highest filled and the lowest empty state are means over any states that are degenerate with them. Those within 0.3 eV can differ, since a flatter band nearby can outweigh that state.", "The rest of the states lies in shells that aren't named, such as most elements' outer s, or in no orbital, as between the atoms.", "The remaining notes are on the crystal's structure and ground state.", "In a crystal of molecules, the gap in r²SCAN+rVV10 was typically 35 to 45% narrower than by G₀W₀ in our tests."], "caution": "Some of these results are doubtful; see the notes after them.", "structure": {"cell": {"a": 7.802, "b": 8.614, "c": 8.761, "alpha": 67.04, "beta": 73.76, "gamma": 74.84}, "sites": [["C", "2i", 0.0026, 0.3322, 0.2183], ["C", "2i", 0.0464, 0.9311, 0.7889], ["C", "2i", 0.0517, 0.5148, 0.7412], ["C", "2i", 0.0635, 0.5961, 0.2152], ["C", "2i", 0.11, 0.7912, 0.7345], ["C", "2i", 0.1295, 0.0446, 0.1171], ["C", "2i", 0.179, 0.3061, 0.121], ["C", "2i", 0.245, 0.5657, 0.1226], ["C", "2i", 0.2428, 0.1607, 0.0733], ["C", "2i", 0.2911, 0.7762, 0.625], ["C", "2i", 0.3194, 0.743, 0.475], ["C", "2i", 0.392, 0.2082, 0.4455], ["C", "2i", 0.4412, 0.8015, 0.6638], ["C", "2i", 0.4918, 0.7343, 0.3752], ["H", "2i", 0.0195, 0.711, 0.248], ["H", "2i", 0.1333, 0.0249, 0.7531], ["H", "2i", 0.188, 0.484, 0.6743], ["H", "2i", 0.18, 0.9315, 0.0807], ["H", "2i", 0.2084, 0.7267, 0.4342], ["H", "2i", 0.2745, 0.1864, 0.4181], ["H", "2i", 0.38, 0.1414, 0.0024], ["H", "2i", 0.4205, 0.3992, 0.01], ["H", "2i", 0.4272, 0.8281, 0.7783], ["H", "2i", 0.4866, 0.2939, 0.7398], ["O", "2i", 0.3594, 0.6601, 0.0839], ["N", "2i", 0.2888, 0.4245, 0.0752], ["N", "2i", 0.3641, 0.2418, 0.5878]], "relaxed_in": "r²SCAN+rVV10", "starting_structure": "a measured one from the Crystallography Open Database"}, "values": {"filled_shells": {"C 2p": {"electrons_per_atom": 2.8, "centre_eV": -4.9, "lower_mark_eV": -9.8, "upper_mark_eV": -1.0}, "H 1s": {"electrons_per_atom": 0.7, "centre_eV": -5.95, "lower_mark_eV": -10.2, "upper_mark_eV": -3.2}, "O 2p": {"electrons_per_atom": 4.7, "centre_eV": -3.02, "lower_mark_eV": -6.7, "upper_mark_eV": -0.5}, "N 2p": {"electrons_per_atom": 3.7, "centre_eV": -4.69, "lower_mark_eV": -10.5, "upper_mark_eV": -0.6}}, "shares_within_0.3_eV_of_the_valence_band_top_percent": {"C 2p": 64, "O 2p": 18, "N 2p": 17, "the rest": 1}, "shares_within_0.3_eV_of_the_conduction_band_bottom_percent": {"C 2p": 83, "N 2p": 10, "O 2p": 4, "the rest": 3}, "shares_of_the_highest_filled_state_percent": {"C 2p": 58, "O 2p": 27, "N 2p": 14, "the rest": 1}, "shares_of_the_lowest_empty_state_percent": {"C 2p": 83, "N 2p": 10, "O 2p": 3, "the rest": 4}}, "ground_state": {"method": "r²SCAN+rVV10", "program": "our DFT code", "energy_above_hull_meV_per_atom": 184, "magnetic_order": "none"}, "notes_on_the_results": {"notes": ["What a shell has below the lowest energy that is counted, as in the 2s bands of N, O and F, is left out, so its count can be short. That limit may run through a band here, so the marks and centres of H 1s and N 2p may depend on it."]}, "run_times": {"this_property": ["Our DFT code, r²SCAN+rVV10 single point with density of states (54 atoms, 4×4×4 k-mesh, 392-point k-mesh for the density of states): 2.1 min on 16 vCPUs (AMD EPYC)."]}}